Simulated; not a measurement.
{"film": "amorphous ZrO₂", "guest": "Rb", "charge": "+1", "method": "Plane-wave PAW DFT in our DFT code, at Γ, in fixed periodic cells with one added atom of the guest. Many starts were proposed by a learned potential, and r²SCAN found every structure here, with a cutoff of 330 eV, coarse grids and a held total spin. Energies are single points at those structures, with a free spin and the program's search for lower electronic states, in r²SCAN, r²SCAN+rVV10 and PBEsol at 570 eV, and in HSE06 and DD-PBE0 at 510 eV. (The cutoffs are smooth, and the program's warnings quote their upper ends, 10% higher.) Another method may prefer another site, spin or path than r²SCAN's. DD-PBE0 is PBE0 with 1/ε∞ of exact exchange, here 0.22. A full shell with a wide gap was tested for a magnetic state only in r²SCAN. There is no spin–orbit coupling, and no thermal or zero-point term. A cell's highest filled and lowest empty Kohn–Sham levels are given where they lie at the guest, shifted for its images, which can put them outside the gap.", "cells": "The film is modelled by 6 periodic cells, with no surface, which were chosen from 12 for a low energy and a wide gap. First the learned potential PET-MAD-S 1.6 quenched them from the melt at a median rate of about 70 K/ps, with springs to keep hot anions from pairing. r²SCAN, in an earlier build of our DFT code, then aged each by keeping whichever of over 100 local disturbances lowered it, and r²SCAN+rVV10 relaxed it to zero stress. This record uses 3 of them.", "check_against_measurements": "This film and charge haven't been checked. In the method's main check, which it missed, singly charged ions' barriers in SiO₂ and As₂Se₃ were about a quarter too low. Six looser comparisons were from 56% too low to 31% too high, and four disputed or doubtful measurements were missed by factors of 2 to 9.", "known_errors": "Cells' barriers scatter by a median 21% of their mean. A missed chain leaves a barrier too high, and a missed site too low. Searched twice as hard from another seed, 11 barriers under 2.8 eV moved by a mean of 7% (37% at worst). Higher ones are usually too high: 11 moved by a mean of 12% (39% at worst), mostly downwards. The RPA, at r²SCAN's structures, differed from 113 full shells' barriers by a mean of 4%, and VASP's r²SCAN from 14 barriers by 1%. In cells four times as large, 9 barriers at charge +1 moved by a mean of 1.4%, and 3 other saddles weren't found again. Real films have rarer and deeper traps, and other defects, than a few small cells do.", "film_alone": {"atoms_in_a_cell": {"O": 72, "Zr": 36}, "density_g_per_cm3": 5.51, "r²SCAN_permittivity_at_Γ_as_a_median_of_three_cells": {"static": 21.48, "optical": 4.61}, "gap_at_Γ_eV": {"r²SCAN": 4.1, "r²SCAN+rVV10": 4.09, "PBEsol": 3.59, "HSE06": 5.17, "DD-PBE0": 5.66}}, "definitions": "A cell's barrier is the highest top on the lowest chain of hops found that takes the guest from its lowest site to a site at least 10 Å away, and counts from the lowest site. The search, in r²SCAN, pulled the guest from the low sites in many directions, ran elastic bands between some of them, converged the saddles that mattered, and relaxed to both sides of each. The other methods were run only at the first site and r²SCAN's one or two highest tops, so they can miss their own highest. It's that atom's own barrier, with no field and no other defect. The charge is the whole cell's, and the barrier has no correction for its images. The film's strain energy is that of its atoms as they stand, with the guest taken away, over the untouched film. Its lasting change compares the last site with the first, each emptied and relaxed. Two of the film's atoms count as bonded up to 0.33 Å over their covalent radii's sum, unless both are Si, Ge, B or P and they share two or more N, O or C neighbours. A bond is listed as broken or made only if their distance also changes by over 0.5 Å, and a metal's contacts with metals, Si or Ge aren't listed.", "this_charge's_mean_energy_over_the_stablest_at_mid-gap_eV": {"r²SCAN": 0.0, "HSE06": 0.0}, "mean_barrier_eV": {"r²SCAN": 5.07, "r²SCAN+rVV10": 5.08, "PBEsol": 4.66, "HSE06": 5.0, "DD-PBE0": 5.0}, "methods_spread_percent_of_r²SCAN's": 8, "methods_agree_on_the_cells'_order": true, "rates": {"about": "log₁₀ of the rate a second of such a move, from each method's mean barrier, with an assumed prefactor of 10¹³ a second, no field, and the film and the charge unchanged. An error of 0.2 eV is 1.5 powers of ten at 400 °C.", "100 °C": {"r²SCAN": -55.5, "r²SCAN+rVV10": -55.6, "PBEsol": -49.9, "HSE06": -54.5, "DD-PBE0": -54.5, "r²SCAN's_slowest_and_fastest_cells": [-68.7, -48.9]}, "400 °C": {"r²SCAN": -25.0, "r²SCAN+rVV10": -25.0, "PBEsol": -21.9, "HSE06": -24.4, "DD-PBE0": -24.4, "r²SCAN's_slowest_and_fastest_cells": [-32.3, -21.3]}}, "by_cell": {"cell 1": {"search": "9 paths that a learned potential proposed, 199 pulls and 9 bands met 134 sites and 43 converged saddles, in 13,383 force calls, of which the last 5,156 gained little or nothing.", "barrier_eV": {"r²SCAN+rVV10": 4.57, "PBEsol": 4.26, "HSE06": 4.67, "DD-PBE0": 4.65}, "r²SCAN": {"lowest_site": {"film's_bonds_changed": {"broken": {"Zr–O": 4}, "made": {"Zr–O": 4}}, "neighbours_Å": "O 2.55, O 2.59, O 2.64, O 2.65, O 2.65, O 2.79, O 2.82, Zr 3.00, O 3.02, O 3.24", "guest's_Bader_charge_e": 0.79, "cell's_moment_μB": 0, "film's_strain_energy_eV": 1.54, "atoms_within_3.6_Å_of_the_guest_xyz": "O -1.85 0.13 1.75; O -0.36 -0.83 -2.43; O 1.44 -1.99 0.98; O 2.22 0.48 1.37; O -1.51 -2.17 0.08; O 0.14 2.66 0.84; O 2.41 0.85 -1.19; Zr -1.85 2.26 0.65; O -2.84 0.76 -0.69; Zr 3.07 -0.96 0.11; O 0.52 1.66 -2.73; Zr 0.99 2.99 -1.12; Zr 1.66 -0.09 -2.94; O -1.16 2.90 -1.32; Zr -2.39 -0.25 -2.52; O 2.61 -1.63 -1.75; Zr 0.06 -3.55 0.37"}, "highest_top": {"distance_from_the_lowest_site_Å": 7.9, "film's_bonds_changed_since_then": {"broken": {"Zr–O": 7}, "made": {"Zr–O": 5}}, "neighbours_Å": "O 2.35, O 2.48, O 2.51, O 2.57, O 2.58, Zr 2.58, O 2.63, Zr 2.66, O 2.67", "guest's_Bader_charge_e": 0.73, "cell's_moment_μB": 0, "highest_filled_level": {"over_the_film's_valence_edge_eV": 0.12, "share_on_the_guest": 0.01}, "film's_strain_energy_eV": 2.98, "atoms_within_3.6_Å_of_the_guest_xyz": "O 0.20 -0.98 -2.13; O -0.12 1.17 2.18; O 2.08 -1.39 0.19; O -0.54 2.38 -0.82; O 1.99 1.31 -1.00; Zr 0.91 -0.79 2.29; O -2.48 -0.23 -0.85; Zr -2.14 1.55 0.23; O -0.56 -2.13 1.51; Zr 0.47 1.12 -2.80; Zr -1.67 -1.89 -2.09; O -2.66 -0.06 1.94; Zr 1.71 -2.49 -1.63; Zr 3.50 -0.03 -0.45"}, "hops": [{"top_eV": 3.27, "neighbours_at_the_top_Å": "O 2.51, O 2.51, O 2.58, O 2.59, O 2.78, O 2.79, O 2.91", "next_site_eV": 0.41, "neighbours_there_Å": "O 2.47, O 2.58, O 2.69, O 2.77, O 2.87, O 2.90, O 2.96, O 2.97", "guest_moves_Å": 4.0, "film's_largest_move_Å": 2.9, "lesser_sites_passed": 11}, {"top_eV": 2.16, "neighbours_at_the_top_Å": "O 2.60, O 2.64, O 2.68, O 2.73, O 2.90, O 2.95, O 2.97, O 3.01, O 3.44, O 3.45", "next_site_eV": 0.33, "neighbours_there_Å": "O 2.51, O 2.51, O 2.56, O 2.69, O 2.73, O 2.82, Zr 3.06, O 3.13, O 3.21, O 3.32", "guest_moves_Å": 1.3, "film's_largest_move_Å": 2.3}, {"neighbours_at_the_top_Å": "O 2.35, O 2.48, O 2.51, O 2.57, O 2.58, Zr 2.58, O 2.63, Zr 2.66, O 2.67", "next_site_eV": 1.36, "neighbours_there_Å": "O 2.60, O 2.60, O 2.68, O 2.86, O 2.87, O 2.90, O 2.99, O 3.12, Zr 3.16, O 3.27, O 3.32", "guest_moves_Å": 5.4, "film's_largest_move_Å": 3.0, "lesser_sites_passed": 13}, {"top_eV": 3.7, "top_is": "the highest point of a pull or a band, as no saddle converged", "neighbours_at_the_top_Å": "O 2.40, O 2.54, Zr 2.59, O 2.66, O 2.79, O 2.83, O 2.96, O 2.98, Zr 3.01, O 3.30, O 3.32", "next_site_eV": 1.25, "neighbours_there_Å": "O 2.56, O 2.64, O 2.72, O 2.80, O 2.85, O 2.98, O 3.05, O 3.26, O 3.27", "guest_moves_Å": 0.4, "film's_largest_move_Å": 0.8, "lesser_sites_passed": 1}, {"top_eV": 3.78, "top_is": "the highest point of a pull or a band, as no saddle converged", "neighbours_at_the_top_Å": "O 2.39, O 2.52, O 2.56, O 2.56, O 2.69, Zr 2.87, O 2.87, O 3.11", "next_site_eV": 0.5, "neighbours_there_Å": "O 2.54, O 2.59, O 2.76, O 2.82, O 2.89, O 2.93, O 3.07, O 3.12, O 3.15, O 3.18", "guest_moves_Å": 0.2, "film's_largest_move_Å": 1.3}, {"top_eV": 3.06, "neighbours_at_the_top_Å": "O 2.40, O 2.57, O 2.57, O 2.72, O 2.74, O 2.77, Zr 2.97, O 3.14", "next_site_eV": 2.62, "neighbours_there_Å": "O 2.42, O 2.56, O 2.62, O 2.64, O 2.72, O 2.79, O 2.87, O 2.92, Zr 3.13, O 3.25, O 3.33", "guest_moves_Å": 4.3, "film's_largest_move_Å": 1.8, "lesser_sites_passed": 2}], "film's_bonds_changed_at_the_end": {"broken": {"Zr–O": 25}, "made": {"Zr–O": 27}}, "lasting_change_in_the_film_eV": 1.89}}, "cell 2": {"search": "6 paths that a learned potential proposed, 250 pulls and 9 bands met 102 sites and 36 converged saddles, in 13,797 force calls, of which the last 4,794 gained little or nothing.", "barrier_eV": {"r²SCAN": 6.05, "r²SCAN+rVV10": 6.08, "PBEsol": 5.43, "HSE06": 5.83, "DD-PBE0": 5.85}, "r²SCAN": {"lowest_site": {"film's_bonds_changed": {"broken": {"Zr–O": 10}, "made": {"Zr–O": 11}}, "neighbours_Å": "O 2.57, O 2.72, O 2.80, O 2.83, O 3.05, O 3.05, O 3.15, O 3.21, O 3.22, O 3.39, O 3.41", "guest's_Bader_charge_e": 0.84, "cell's_moment_μB": 0, "film's_strain_energy_eV": 0.83, "atoms_within_3.6_Å_of_the_guest_xyz": "O 2.31 0.67 0.89; O -1.94 -1.76 -0.74; O -1.21 2.30 1.03; O 0.29 -0.06 2.81; O 1.07 2.74 -0.81; O -1.31 1.07 -2.54; O 1.35 -2.27 -1.73; O 0.20 -3.19 0.24; O 1.63 0.91 -2.63; O -3.36 0.42 -0.23; O -2.55 -0.15 2.27; Zr -3.12 -1.43 0.86; O -1.10 -1.46 -3.07"}, "highest_top": {"distance_from_the_lowest_site_Å": 2.1, "film's_bonds_changed_since_then": {"broken": {"Zr–O": 13}, "made": {"Zr–O": 11}}, "neighbours_Å": "O 2.38, O 2.45, O 2.46, O 2.53, O 2.66, Zr 2.83, O 2.95, O 3.05", "guest's_Bader_charge_e": 0.79, "cell's_moment_μB": 0, "film's_strain_energy_eV": 4.52, "atoms_within_3.6_Å_of_the_guest_xyz": "O -1.36 -1.96 0.12; O -0.64 -0.28 -2.35; O 1.41 -0.16 2.00; O 0.81 2.25 0.81; O 2.47 0.65 -0.73; Zr -1.18 2.35 1.04; O -2.85 0.53 -0.55; O 1.61 -2.36 -1.04; Zr 2.75 1.10 1.30; Zr -2.37 -1.44 -1.69; O -1.34 1.34 2.65; Zr -0.07 -3.42 -0.45; Zr 1.88 1.34 -2.71; O 0.64 -3.15 1.53"}, "hops": [{"top_eV": 6.05, "neighbours_at_the_top_Å": "O 2.38, O 2.45, O 2.46, O 2.53, O 2.66, Zr 2.83, O 2.95, O 3.05", "next_site_eV": 1.55, "neighbours_there_Å": "O 2.53, O 2.59, O 2.62, O 2.67, O 2.75, O 2.79, O 3.16, O 3.20, O 3.44", "guest_moves_Å": 3.5, "film's_largest_move_Å": 3.5, "lesser_sites_passed": 11}, {"top_eV": 2.2, "neighbours_at_the_top_Å": "O 2.53, O 2.59, O 2.62, O 2.67, O 2.75, O 2.76, O 3.15, O 3.36", "next_site_eV": 0.69, "neighbours_there_Å": "O 2.55, O 2.62, O 2.62, O 2.68, O 2.75, O 2.76, O 3.15", "guest_moves_Å": 0.1, "film's_largest_move_Å": 2.0}, {"top_eV": 6.04, "neighbours_at_the_top_Å": "O 2.46, O 2.47, O 2.49, O 2.64, O 2.69, O 2.73, Zr 2.88, Zr 2.96, O 3.00", "next_site_eV": 2.07, "neighbours_there_Å": "O 2.48, O 2.51, O 2.62, O 2.72, O 2.75, O 2.82, O 2.84, O 2.85, Zr 2.95, O 2.96", "guest_moves_Å": 9.2, "film's_largest_move_Å": 0.4, "lesser_sites_passed": 5}, {"top_eV": 3.99, "neighbours_at_the_top_Å": "O 2.46, O 2.51, O 2.60, O 2.64, O 2.71, O 2.76, O 2.87, Zr 3.03, O 3.04", "next_site_eV": 3.24, "neighbours_there_Å": "O 2.48, O 2.51, O 2.58, O 2.60, O 2.69, O 2.74, O 2.89, O 3.12", "guest_moves_Å": 0.2, "film's_largest_move_Å": 3.1}, {"top_eV": 3.85, "neighbours_at_the_top_Å": "O 2.48, O 2.49, O 2.50, O 2.57, O 2.61, O 2.96", "next_site_eV": 3.31, "neighbours_there_Å": "O 2.52, O 2.54, O 2.68, O 2.68, O 2.79, O 2.85, O 2.86, Zr 2.94, O 2.96, Zr 2.98, O 3.09, O 3.23, O 3.44", "guest_moves_Å": 2.8, "film's_largest_move_Å": 0.7, "lesser_sites_passed": 1}, {"top_eV": 4.39, "neighbours_at_the_top_Å": "O 2.51, O 2.55, O 2.60, O 2.73, O 2.73, O 2.75, O 2.78, O 2.91", "next_site_eV": 3.7, "neighbours_there_Å": "O 2.50, O 2.60, O 2.63, O 2.67, O 2.68, O 2.70, O 2.86, O 2.95, O 3.16", "guest_moves_Å": 1.6, "film's_largest_move_Å": 1.8}], "film's_bonds_changed_at_the_end": {"broken": {"Zr–O": 23}, "made": {"Zr–O": 20}}, "lasting_change_in_the_film_eV": 2.74}}, "cell 3": {"search": "13 paths that a learned potential proposed, 147 pulls and 8 bands met 104 sites and 43 converged saddles, in 10,845 force calls, of which the last 5,072 gained little or nothing.", "barrier_eV": {"r²SCAN": 4.59, "r²SCAN+rVV10": 4.59, "PBEsol": 4.28, "HSE06": 4.51, "DD-PBE0": 4.51}, "r²SCAN": {"lowest_site": {"film's_bonds_changed": "none", "neighbours_Å": "O 2.51, O 2.54, O 2.56, O 2.73, O 2.83, O 2.86, O 2.87, O 3.33, O 3.45", "guest's_Bader_charge_e": 0.8, "cell's_moment_μB": 0, "film's_strain_energy_eV": 0.72, "atoms_within_3.6_Å_of_the_guest_xyz": "O -0.78 0.97 2.18; O -0.55 -2.46 0.26; O -0.81 -0.88 -2.26; O 2.41 0.71 1.07; O -1.87 2.13 -0.03; O 0.87 2.73 -0.11; O 2.30 -1.61 -0.57; Zr -2.12 -2.05 -1.22; Zr 2.60 1.67 -0.86; Zr 0.93 2.16 2.21; O 0.81 1.87 -2.64; Zr -0.77 2.94 -1.54; O -3.33 -0.29 -0.86; Zr 1.21 -3.34 -0.24"}, "highest_top": {"distance_from_the_lowest_site_Å": 6.7, "film's_bonds_changed_since_then": {"broken": {"Zr–O": 10}, "made": {"Zr–O": 8}}, "neighbours_Å": "O 2.33, O 2.33, O 2.42, O 2.53, O 2.64, Zr 2.77, O 3.22, O 3.34, O 3.38", "guest's_Bader_charge_e": 0.77, "cell's_moment_μB": 0, "film's_strain_energy_eV": 3.41, "atoms_within_3.6_Å_of_the_guest_xyz": "O -0.44 -1.94 1.22; O -1.00 0.83 -1.94; O 2.40 -0.35 0.05; O -2.04 1.01 1.08; O 0.33 0.00 2.62; Zr 1.13 1.08 -2.29; Zr 1.92 -1.41 1.71; Zr -1.58 -0.67 2.54; O -3.03 -1.08 -0.19; O 1.63 2.47 1.54; O 0.11 3.14 -1.17; Zr -1.93 2.60 -0.87; O 0.15 -3.03 -1.50; Zr -2.61 -0.54 -2.17; O 2.56 2.06 -1.22; O 1.07 -0.65 -3.37"}, "hops": [{"top_eV": 2.92, "neighbours_at_the_top_Å": "O 2.39, O 2.49, O 2.62, O 2.67, Zr 2.67, O 2.75, O 2.79, O 2.98, O 3.22", "next_site_eV": 1.6, "neighbours_there_Å": "O 2.49, O 2.49, O 2.67, O 2.73, O 2.73, O 2.75, O 2.77, O 3.12, O 3.35", "guest_moves_Å": 3.1, "film's_largest_move_Å": 2.1}, {"top_eV": 3.78, "neighbours_at_the_top_Å": "O 2.40, O 2.50, O 2.62, O 2.70, Zr 2.80, O 2.87, O 3.03, O 3.09, O 3.24, O 3.44", "next_site_eV": 0.52, "neighbours_there_Å": "O 2.54, O 2.54, O 2.55, O 2.55, O 2.59, O 2.85, Zr 2.93, O 2.95, O 3.12", "guest_moves_Å": 3.8, "film's_largest_move_Å": 2.7, "lesser_sites_passed": 3}, {"top_eV": 2.35, "neighbours_at_the_top_Å": "O 2.27, O 2.37, O 2.44, O 2.59, O 2.66, O 2.71, Zr 2.82, O 3.25, O 3.32", "next_site_eV": 1.35, "neighbours_there_Å": "O 2.49, O 2.49, O 2.57, O 2.59, O 2.62, O 2.73, Zr 2.95, O 3.24", "guest_moves_Å": 4.2, "film's_largest_move_Å": 1.2, "lesser_sites_passed": 1}, {"top_eV": 4.59, "neighbours_at_the_top_Å": "O 2.33, O 2.33, O 2.42, O 2.53, O 2.64, Zr 2.77, O 3.22, O 3.34, O 3.38", "next_site_eV": 2.91, "neighbours_there_Å": "O 2.48, O 2.49, O 2.59, O 2.60, O 2.62, O 2.69, O 2.86, O 2.96, Zr 3.03, O 3.29", "guest_moves_Å": 4.2, "film's_largest_move_Å": 0.8}, {"top_eV": 4.0, "neighbours_at_the_top_Å": "O 2.50, O 2.51, O 2.53, O 2.57, O 2.58, O 2.61, O 2.78, O 2.90, Zr 2.96, Zr 2.98, O 3.24, O 3.28", "next_site_eV": 2.3, "neighbours_there_Å": "O 2.51, O 2.57, O 2.57, O 2.59, O 2.75, O 2.75, O 3.06, O 3.15, O 3.20, O 3.37", "guest_moves_Å": 0.3, "film's_largest_move_Å": 1.8, "lesser_sites_passed": 2}, {"top_eV": 3.87, "neighbours_at_the_top_Å": "O 2.52, O 2.57, O 2.60, O 2.67, O 2.71, O 2.76, O 2.86, Zr 2.92, O 2.94, O 3.37", "next_site_eV": 1.39, "neighbours_there_Å": "O 2.42, O 2.56, O 2.62, O 2.78, O 2.79, Zr 2.85, O 2.86, O 3.07, O 3.12, O 3.13", "guest_moves_Å": 5.6, "film's_largest_move_Å": 1.9, "lesser_sites_passed": 1}], "film's_bonds_changed_at_the_end": {"broken": {"Zr–O": 10}, "made": {"Zr–O": 9}}, "lasting_change_in_the_film_eV": 1.03}}}, "doubts": ["Some of these results are doubtful; see the notes after them."], "notes_on_the_results": {"doubts": ["In cell 1 the guest leaves the film damaged, so a lower way probably exists, which may be a collective one.", "In cell 2 the guest leaves the film damaged, so a lower way probably exists, which may be a collective one.", "In cell 3 the guest leaves the film damaged, so a lower way probably exists, which may be a collective one."]}, "run_times": ["further relaxations at one charge, in r²SCAN at the searches' cutoff, in our DFT code, 3 runs (109 atoms): 54 to 64 s each on one H100.", "a stretch of the search for hops, in r²SCAN at the searches' cutoff, in our DFT code, 6 runs (109 atoms): 291 to 884 s each on one H100.", "searches for saddles and their ends with a learned potential, and not DFT, 6 runs (109 atoms): 359 to 829 s each on one shared H100.", "saddles from proposed paths, in r²SCAN at the searches' cutoff, in our DFT code, 3 runs (109 atoms): 154 to 204 s each on one H100.", "single points in r²SCAN, with the search for lower states, in our DFT code, 12 runs (108 to 109 atoms): 171 to 668 s each on 8 vCPUs (AMD EPYC 9755).", "single points in r²SCAN, then r²SCAN+rVV10, then PBEsol, with the search for lower states, in our DFT code, 7 runs (109 atoms): 158 to 204 s each on 8 vCPUs (AMD EPYC 9755).", "single points in HSE06, then DD-PBE0, with the search for lower states, in our DFT code, 7 runs (109 atoms): 15 to 38 s each on one H100.", "relaxations of the film with the guest taken out, in r²SCAN at the searches' cutoff, in our DFT code, 3 runs (108 atoms): 220 to 274 s each on 4 vCPUs (AMD EPYC 9755)."]}